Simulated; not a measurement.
{"formula": "BaSnSi3O9", "space_group": "P-6c2", "property": "lattice thermal conductivity", "of": {"temperature_K": 300}, "method": {"name": "the phonons' Boltzmann equation with three-phonon, four-phonon and isotope scattering, and wave-like tunnelling between branches, on forces from r²SCAN", "program": "The DFT code, phono3py 4.13 and FourPhonon 1.3, with our own scripts for the force constants", "known_error": "In our test of r²SCAN near 300 K on 44 crystals that are bonded in three dimensions, it lay typically 13% above single crystals' measured values and 50% above polycrystals', and one in ten was off by a factor of 2."}, "notes": ["The conductivity is a mean over directions, for the perfect lattice as it is at 0 K, whether or not that survives to this temperature.", "The force constants were fitted to the forces in 50 randomly displaced supercells, with Born charges found by perturbation theory with r²SCAN.", "The strongest bonds set the cubic forces' share, which says little of a loosely held atom.", "The carriers' medians are weighted by the heat that each mode carries, and that of the free path needn't be the product of the other two. These medians follow whichever modes still carry the heat, so more scattering can raise them.", "Branches are counted from the lowest at each wavevector.", "The phonons' mesh has 245 wavevectors, and a listed mode's share of the heat is that of all its equivalent wavevectors together. The modes nearest Γ also stand for the longer waves that the mesh misses, so their shares, and those of the lowest frequencies, depend on the mesh.", "Tunnelling between branches is in the conductivity, and is left out of the shares of the heat and of the medians.", "The grains' walls are taken to scatter every phonon. The values by axis within one grain have the bulk crystal's tunnelling.", "An element's sites are numbered in the order in which the structure lists them.", "Wavevectors q are in the reciprocal axes of the conventional cell.", "The values leave out spin–orbit coupling.", "The remaining notes are on the crystal's structure and ground state.", "The gap in r²SCAN is typically 20 to 30% too narrow, by our tests."], "structure": {"cell": {"a": 6.753, "c": 9.888}, "sites": [["Ba", "2a", 0, 0, 0], ["Sn", "2c", "1/3", "2/3", 0], ["Si", "6k", 0.4479, 0.0503, 0.25], ["O", "6k", 0.4173, 0.2774, 0.25], ["O", "12l", 0.0873, 0.41, 0.1144]], "relaxed_in": "r²SCAN", "starting_structure": "a measured one from the Crystallography Open Database"}, "values": {"conductivity_W_per_m_K": 3.4, "conductivity_by_axis_W_per_m_K": {"a": 2.9, "b": 2.9, "c": 4.5}, "isotopically_pure_conductivity_W_per_m_K": 3.5, "conductivity_in_100_nm_grains_W_per_m_K": 2.4, "conductivity_by_axis_within_one_100_nm_grain_W_per_m_K": {"a": 1.9, "b": 1.9, "c": 3.3}, "frequency_below_which_heat_is_carried_in_100_nm_grains_cm-1": {"50%": 81, "90%": 308}, "percent_of_heat_by_the_lowest_three_branches_in_100_nm_grains": 44, "lattice_thermal_diffusivity_mm2_per_s": 1.7, "isochoric_heat_capacity_MJ_per_m3_K": 1.96, "heat_carriers": {"median_free_path_nm": 39, "median_speed_km_per_s": 3.0, "median_lifetime_ps": 10, "percent_of_heat_capacity_that_carries_half_the_heat": 0.44}, "frequency_below_which_heat_is_carried_cm-1": {"50%": 52, "90%": 262}, "percent_of_heat_by_frequency_cm-1": {"0 to 50": 46, "50 to 100": 25, "100 to 150": 9, "150 to 200": 6, "200 to 250": 3, "250 to 300": 3, "300 to 350": 2, "over 350": 5}, "percent_of_heat_by_branch": {"1": 21, "2": 28, "3": 11, "4": 1, "5": 2, "6": 3, "7 to 84": 33}, "modes_that_carry_the_most_heat": [{"branch": 2, "at": "q = (1/7, 0, 1/5)", "equivalent_wavevectors": 12, "frequency_cm-1": 37, "speed_km_per_s": 3.1, "lifetime_ps": 48, "percent_of_heat": 12.0}, {"branch": 1, "at": "q = (1/7, 0, 0)", "equivalent_wavevectors": 6, "frequency_cm-1": 28, "speed_km_per_s": 3.1, "lifetime_ps": 44, "percent_of_heat": 6.7}, {"branch": 3, "at": "q = (1/7, 0, 0)", "equivalent_wavevectors": 6, "frequency_cm-1": 53, "speed_km_per_s": 6.2, "lifetime_ps": 11, "percent_of_heat": 6.7}, {"branch": 2, "at": "q = (1/7, 0, 0)", "equivalent_wavevectors": 6, "frequency_cm-1": 29, "speed_km_per_s": 3.3, "lifetime_ps": 38, "percent_of_heat": 6.7}, {"branch": 1, "at": "q = (1/7, 0, 1/5)", "equivalent_wavevectors": 12, "frequency_cm-1": 36, "speed_km_per_s": 3.0, "lifetime_ps": 22, "percent_of_heat": 5.3}, {"branch": 2, "at": "q = (0, 0, 1/5)", "equivalent_wavevectors": 2, "frequency_cm-1": 25, "speed_km_per_s": 3.7, "lifetime_ps": 52, "percent_of_heat": 3.4}, {"branch": 1, "at": "q = (0, 0, 1/5)", "equivalent_wavevectors": 2, "frequency_cm-1": 25, "speed_km_per_s": 3.7, "lifetime_ps": 52, "percent_of_heat": 3.4}, {"branch": 3, "at": "q = (0, 0, 1/5)", "equivalent_wavevectors": 2, "frequency_cm-1": 45, "speed_km_per_s": 5.9, "lifetime_ps": 17, "percent_of_heat": 2.7}], "heat_capacity_weighted_anharmonic_linewidth_percent_of_frequency": 1.7, "cubic_forces_at_classical_thermal_displacements_percent_of_harmonic": 13, "four_phonon_percent_of_heat_carrying_phonons_scattering": 7, "tunnelling_percent_of_conductivity": 11}, "ground_state": {"method": "r²SCAN", "program": "dft", "energy_above_hull_meV_per_atom": 0, "magnetic_order": "none"}, "notes_on_the_results": {"notes": ["The conductivity would be 8% higher without four-phonon scattering, and unchanged in the relaxation-time approximation.", "Our own correction for the longest sound waves, which phono3py's mesh samples poorly, gives 16% of the conductivity.", "Tunnelling isn't calculated again for the mean values without four-phonon scattering, with one isotope of each element and in grains, but is held at 0.36 W/(m K).", "By the fitted force constants, the lowest optical mode at Γ is 63 cm⁻¹, moving the atoms mostly along c, with 70% of its kinetic energy on Ba, 14% on Sn and 11% on O; and the lowest mode of the waves that double the cell, at M, is 33 cm⁻¹, moving the atoms mostly along c, with 82% of its kinetic energy on Ba and 15% on O (12% on O2). Under 40 cm⁻¹ the fit can be off by tens of cm⁻¹, and can hide a weak instability.", "A separate calculation of its harmonic spectrum, by frozen waves, found no imaginary mode at its own wavevectors."]}, "run_times": {"this_property": ["Drawing of randomly displaced supercells: 2 s on 4 vCPUs (AMD EPYC).", "r²SCAN single point, 44 runs: from 9 s (112 atoms, 2 k-points) to 39 s (140 atoms, 4 k-points) on 16 vCPUs, summing to 12 min.", "r²SCAN single point, 10 runs: from 14 s (84 atoms, 1 k-point) to 21 s (112 atoms, 1 k-point) on 4 vCPUs (AMD EPYC), summing to 2.8 min.", "r²SCAN DFPT permittivity and Born charges with their ground state (28 atoms, 48 k-points, further k-points of its own for the field's response): 22 s on 16 vCPUs (Intel Xeon).", "phono3py and FourPhonon, phonon Boltzmann transport with three-phonon scattering and randomly sampled four-phonon processes, after a fit of force constants to given forces (28 atoms, 245 three-phonon q-points): 3.5 min on 16 vCPUs (AMD EPYC).", "Together these used 4.3 vCPU-hours."]}}